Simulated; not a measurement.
{"formula": "Zn3FeCr8Se16", "space_group": "R3m", "property": "effective masses", "method": {"name": "r²SCAN without spin–orbit coupling or phonons, as the bare bands' conductivity masses, averaged over each edge's carriers at 300 K", "program": "The DFT code and BoltzTraP2 26.3.1", "known_error": "We have no test on magnets or on bands as narrow as its holes', whose masses depend strongly on the functional, and whose real carriers often hop as small polarons."}, "notes": ["A carrier's mass is the harmonic mean over directions.", "The distance to the next band is the least at one k-point, among the states within 0.1 eV of the edge.", "The masses are averaged over magnetic domains.", "A density-of-states mass is that of one band with both spins which would hold as many carriers.", "The moments are held in their order, which a real crystal may have lost at 300 K. Another order, even of nearly the same energy, can halve or double a heavy mass.", "The calculated cell is nearly 2 copies of a smaller one. That folds the bands, so the next band can be the same one, brought from another wavevector.", "The remaining notes are on the crystal's structure and ground state.", "r²SCAN's large moments can open a gap in a chalcogenide or pnictide of Fe, Co or Ni that is really a metal, as FeSe is, though a real gap may also be over twice as wide.", "r²SCAN can choose the wrong magnetic order, or give one to a crystal that really has none."], "caution": "Some of these results are doubtful; see the notes after them.", "structure": {"cell": {"a": 7.446, "c": 36.474}, "sites": [["Zn", "3a", 0, 0, 0], ["Zn", "3a", 0, 0, 0.125], ["Zn", "3a", 0, 0, 0.5001], ["Fe", "3a", 0, 0, 0.625], ["Cr", "3a", 0, 0, 0.3122], ["Cr", "3a", 0, 0, 0.8126], ["Cr", "9b", 0.1669, 0.8331, 0.3958], ["Cr", "9b", 0.1671, 0.8329, 0.896], ["Se", "3a", 0, 0, 0.1922], ["Se", "3a", 0, 0, 0.4328], ["Se", "3a", 0, 0, 0.692], ["Se", "3a", 0, 0, 0.9328], ["Se", "9b", 0.1541, 0.8459, 0.7693], ["Se", "9b", 0.155, 0.845, 0.2694], ["Se", "9b", 0.1795, 0.8205, 0.0223], ["Se", "9b", 0.1793, 0.8207, 0.5225]], "relaxed_in": "r²SCAN", "starting_structure": "a calculated one from the Materials Project"}, "values": {"electron_mass_mₑ": 1.1, "electron_masses_by_direction_mₑ": {"in the ab plane": 1.0, "along c": 1.4}, "electron_density_of_states_mass_mₑ": 0.66, "effective_density_of_conduction_states_at_300_K_per_cm3": 1.3e+19, "distance_to_the_next_conduction_band_of_its_spin_eV": 0.04, "distance_to_the_conduction_bottom_of_the_other_spin_eV": 0.09, "hole_mass_mₑ": 3.4, "hole_masses_by_direction_mₑ": {"in the ab plane": 3.3, "along c": 3.7}, "hole_density_of_states_mass_mₑ": 2.2, "effective_density_of_valence_states_at_300_K_per_cm3": 8.4e+19, "distance_to_the_next_valence_band_of_its_spin_eV": 0.48, "distance_to_the_valence_top_of_the_other_spin_eV": 0.41}, "ground_state": {"method": "r²SCAN", "program": "dft", "energy_above_hull_meV_per_atom": 0, "magnetic_order": "ferrimagnetic"}, "notes_on_the_results": {"notes": ["The gap of these bands, 0.28 eV, is well under HSE06's, 1.25, but HSE06 can overstate the gaps of such compounds, so either may be the nearer.", "The real crystal may be a metal, without these band edges."]}, "run_times": {"this_property": ["r²SCAN single point with band energies, 8 runs (28 atoms, 196 k-points, spin-polarised): from 3.2 min (bands at 32 k-points) to 10 min (bands at 160 k-points) on 16 vCPUs, summing to 50 min.", "BoltzTraP2, band interpolation and Boltzmann transport (28 atoms, 10 bands, 509 irreducible k-points): 19 s on 4 vCPUs (AMD EPYC).", "Together these used 13 vCPU-hours."]}}